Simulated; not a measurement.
{"formula": "MgIn5Ga", "space_group": "P4/mmm", "property": "orbital make-up of the electronic states", "method": {"name": "r²SCAN, with Löwdin's projections of the states", "program": "our DFT code", "known_error": "In our tests on 61 crystals, our DFT code and VASP agreed within 0.05 eV on a centre and 1 point on a share nine times in ten, but another choice of orbitals often changes a share by 10 to 60% of itself, and typically moves a centre by 0.1 eV, or by 0.3 for an early metal's d and 0.7 for a metal's p."}, "notes": ["Our DFT code projects the states on free atoms' orbitals, made orthogonal by Löwdin's method, and our own script averages over energy, so counts and shares are approximate.", "A shell's centre is the mean energy of the middle 80% of its filled states, over all its element's atoms, and its marks are the means around their 10% and 90% points. Its count includes its share of the bonds, so a formally empty shell has one too.", "Energies are from the Fermi level, and states are counted down to −17 eV. A shell may have gaps between its marks, so its centre is a mean and needn't be a level. Weight in a distant band can pull a mark far out, and the centre too.", "Densities of states are of both spins, and are converged to about 5%, except beside narrow peaks and in dips. Those at the Fermi level are averaged over about 0.1 eV, so beside a steep edge they take in its tail.", "The rest of the states lies in shells that aren't named, such as most elements' outer s, or in no orbital, as between the atoms. Most metals' empty p shells aren't projected on, so their neighbours' counts and shares take in part of that weight.", "These states are calculated without spin–orbit coupling, which would split In 5p."], "structure": {"cell": {"a": 4.509, "c": 8.545}, "sites": [["Mg", "1a", 0, 0, 0], ["In", "1c", 0.5, 0.5, 0], ["In", "4i", 0, 0.5, 0.2788], ["Ga", "1b", 0, 0, 0.5]], "relaxed_in": "r²SCAN", "starting_structure": "a calculated one from the Alexandria database"}, "values": {"filled_shells": {"In 5s": {"electrons_per_atom": 1.2, "centre_eV": -4.94, "lower_mark_eV": -8.7, "upper_mark_eV": -1.1}, "In 5p": {"electrons_per_atom": 2.0, "centre_eV": -3.44, "lower_mark_eV": -7.9, "upper_mark_eV": -0.5}, "Ga 4s": {"electrons_per_atom": 1.2, "centre_eV": -5.71, "lower_mark_eV": -9.3, "upper_mark_eV": -1.1}, "Ga 4p": {"electrons_per_atom": 2.0, "centre_eV": -3.64, "lower_mark_eV": -7.7, "upper_mark_eV": -0.7}}, "states_at_the_fermi_level_per_eV_per_atom": 0.41, "mean_states_per_eV_per_atom_in_ranges_from_the_fermi_level": {"−1.5 to 0 eV": 0.41, "−0.3 to 0 eV": 0.44, "0 to 0.3 eV": 0.41, "0 to 1.5 eV": 0.43}, "shares_at_the_fermi_level_percent": {"In 5p": 56, "In 5s": 23, "Ga 4p": 9, "Ga 4s": 4, "the rest": 8}, "states_at_the_fermi_level_per_eV_per_atom_of_its_element": {"In 5s": 0.13, "In 5p": 0.32, "Ga 4s": 0.12, "Ga 4p": 0.26}}, "ground_state": {"method": "r²SCAN", "program": "our DFT code", "energy_above_hull_meV_per_atom": 67, "magnetic_order": "none"}, "notes_on_the_results": {"notes": ["Within 1.5 eV of the Fermi level the density of states, per eV and atom and averaged over about 0.1 eV, is highest (0.52) at +1.45 eV. Within 1.5 eV of the Fermi level it is lowest (0.35) at +0.70 eV."]}, "run_times": {"this_property": ["Our DFT code, r²SCAN single point with density of states (7 atoms, 256 k-points, 1,800-point k-mesh for the density of states): 30 s on 4 vCPUs (AMD EPYC)."]}}